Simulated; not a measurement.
{"property": "hyperfine couplings of a paramagnetic defect, as ESR and ENDOR would see them", "host": "cubic BN", "formula": "BN", "defect": "Si on a site of B next to an interstitial H", "symbol": "Si_B–H_i", "charge": 1, "spin_S": "1/2", "method": "Every coupling is calculated by DFT, and not measured, in the plane-wave PAW program VASP 6.6.1 (a patched build), with the tensors as in Szász, Hornos, Marsman and Gali (Phys. Rev. B 88, 075202). Each is under its method's name: the screened hybrid HSE06; DD-PBE0, an unscreened hybrid with a share of 1/ε∞ = 0.224 of exact exchange (with ε∞ from r²SCAN in our DFT code); the meta-GGA r²SCAN; or the GGA PBEsol. With less exact exchange a trapped carrier tends to spread further. The cell has 216 sites, on r²SCAN's lattice from our DFT code, with the Γ point alone, a cutoff of 400 eV and the PAW files B, H, N and Si_GW. The starting structure and the spin came from an earlier search over sites, shapes and spins, in r²SCAN and HSE06 in our DFT code. HSE06 relaxed it at that spin, aiming at forces under 0.05 eV/Å. Each method was then made self-consistent at that one structure and spin, from HSE06's orbitals. The contact term includes VASP's perturbative term for the core's polarisation at B and N, which VASP finds with a GGA's potential in every method. It leaves out the frozen core's polarisation at Si. The calculation is scalar-relativistic, with no spin–orbit coupling, and so has no g shift and no orbital term. It has no vibrations either. Nuclear spins, moments and abundances are from EasySpin's table, after Stone (IAEA INDC(NDS)-0658 and 0650).", "lab_check": "For nuclei other than transition-metal guests' own, the method passed its check against 73 measured couplings of 45 centres: HSE06's median error in a coupling's size was 7%, with 65 within 30%. DD-PBE0's was 7%, r²SCAN's 10% and PBEsol's 19%. HSE06's median error in 16 measured quadrupole couplings' sizes was 8%, and 58 of 71 centres had the point group of their source's model. Signs weren't checked, and many of the measured values were read from abstracts or from others' tables. Another 8 measured centres have no finished calculation.", "known_error": "In tests in HSE06 on a few centres, the largest coupling of the atom with the most spin changed by up to 7% in a cell twice as large (5 centres, in SiC, AlN, Si₃N₄ and HfO₂), by up to 3% with a higher cutoff and finer grids (9 centres), and by under 1% when relaxed further (10). In the first two of those tests, weaker couplings changed by up to 11% and 6%. All of those were at the Γ point. For five more centres in smaller cells of InGaZnO₄, In₂O₃ and ZnO, three of them at a mean-value point, the higher cutoff and finer grids changed none by over 4%. In narrower gaps the spin reaches further, and the errors are larger: for Se⁺ in Si, in PBEsol, 512 sites on a mesh changed the nearest Si's coupling by about 20%, and a weaker one by over a factor of two. Each PAW file was tested on a few small radicals or free ions, against all-electron X2C in PySCF in the same functional, with the coupling's operator by our own code. Each isotope below has VASP's error in a for the worst test with s-like spin, and for the worst with pure p or d spin, whose a comes from polarisation alone, where there was such a test. Those errors are percentages of the all-electron HSE06 value, and a positive one lies on the side away from zero. With p or d spin, much of r²SCAN's and PBEsol's difference from HSE06 in a is this error in the core's treatment, so b and the atoms' spins compare the functionals more fairly. The field gradients weren't tested in that way. Quadrupole couplings of B, Zn, Ga, Ge and In may be somewhat off. Searching 61 defects again, with three times the random moves, found a lower state at 7 of their 183 stable charges (4%).", "definitions": "Couplings are for H = S·A·I, with the state's whole spin S, and include the sign of the isotope's magnetic moment. The isotropic part a is the contact term. The axial part b is half of the dipolar principal value of largest size, so an axial tensor has a + 2b along its axis and a − b across it. At g = 2, 28.0 MHz splits a line by 1 mT. Vzz is the electric field gradient's principal value of largest size, and η is |Vxx − Vyy|/|Vzz|. In the methods other than HSE06, b and Vzz are from the principal values whose axes lie nearest to HSE06's. An atom's spin is the net spin, in electrons, of all the space that is nearer to it than to any other atom, so a vacancy's is shared among its neighbours. The parts by angular momentum are those within its PAW sphere, which misses much of a diffuse orbital and can take in some of a neighbour's. Places are in Å from the defect's middle. They and the axes are in the Cartesian frame of the primitive cell below. A small v is a vacancy.", "notes": ["In the search this charge was never the lowest, at any Fermi level in the gap, so it would be seen only out of equilibrium, as after light or irradiation."], "structure_in_HSE06": {"in_words": "One Si lies on a 4-fold site of B, with 1 H at 1.63 Å and 4 N at 1.70 Å. One H lies between the sites, with 3 B at 1.60 Å, 1 Si at 1.63 Å and 3 N at 1.79 Å. Those two atoms are 1.63 Å apart.", "atoms_as_element_x_y_z_spin": ["Si 0.47 0.47 0.47 0.03", "H -0.47 -0.47 -0.47 0.47", "B 0.51 -1.37 -1.37 0.00", "B -1.37 0.51 -1.37 0.00", "B -1.37 -1.37 0.51 0.00", "N 1.45 1.45 1.45 0.01", "N 1.50 -0.49 -0.49 0.05", "N -0.49 1.50 -0.49 0.05", "N -0.49 -0.49 1.50 0.05", "N -0.42 -0.42 -2.25 0.05", "N -0.42 -2.25 -0.42 0.05", "N -2.25 -0.42 -0.42 0.05"]}, "spin_on_all_atoms_by_element": {"HSE06": {"B": 0.1, "H": 0.47, "N": 0.4, "Si": 0.03}, "DD-PBE0": {"B": 0.1, "H": 0.47, "N": 0.4, "Si": 0.03}, "r²SCAN": {"B": 0.1, "H": 0.46, "N": 0.41, "Si": 0.03}, "PBEsol": {"B": 0.13, "H": 0.43, "N": 0.4, "Si": 0.04}}, "isotopes": {"¹H": {"I": "1/2", "γ/2π_MHz/T": 42.577, "natural_abundance_percent": 99.9885, "tests_on_radicals": {"with s-like spin": {"all_electron_a_in_HSE06_MHz": 1440, "VASP's_error_percent": {"HSE06": 0, "r²SCAN": 1, "PBEsol": 0}}}}, "²⁹Si": {"I": "1/2", "γ/2π_MHz/T": -8.465, "natural_abundance_percent": 4.6832, "tests_on_radicals": {"with s-like spin": {"all_electron_a_in_HSE06_MHz": -416, "VASP's_error_percent": {"HSE06": 1, "r²SCAN": -5, "PBEsol": 2}}, "with pure p spin": {"all_electron_a_in_HSE06_MHz": -145, "VASP's_error_percent": {"HSE06": 3, "r²SCAN": -15, "PBEsol": 8}}, "VASP's_error_in_b_in_HSE06_percent": -1}}, "¹⁴N": {"I": "1", "γ/2π_MHz/T": 3.078, "Q_barn": 0.02044, "natural_abundance_percent": 99.632, "tests_on_radicals": {"with s-like spin": {"all_electron_a_in_HSE06_MHz": 127, "VASP's_error_percent": {"HSE06": 2, "r²SCAN": 13, "PBEsol": 5}}, "with pure p spin": {"all_electron_a_in_HSE06_MHz": 26.2, "VASP's_error_percent": {"HSE06": 6, "r²SCAN": 67, "PBEsol": 22}}, "VASP's_error_in_b_in_HSE06_percent": 3}}, "¹¹B": {"I": "3/2", "γ/2π_MHz/T": 13.663, "Q_barn": 0.04059, "natural_abundance_percent": 80.1, "tests_on_radicals": {"with s-like spin": {"all_electron_a_in_HSE06_MHz": 375, "VASP's_error_percent": {"HSE06": 1, "r²SCAN": 2, "PBEsol": 4}}, "with pure p spin": {"all_electron_a_in_HSE06_MHz": -22.0, "VASP's_error_percent": {"HSE06": 99, "r²SCAN": -81, "PBEsol": 5}}, "VASP's_error_in_b_in_HSE06_percent": 2}}}, "about_the_shells": "No symmetry was imposed on the runs. The approximate point group has those of the crystal's operations that keep the nearby atoms within 0.07 Å (0.2 Å in a flexible network, if its bonds match), and the main spins and their couplings within 15%, in HSE06 or on a mesh if one was run. Spins and tensors are averaged over it, since the supercell and its k-point often have less symmetry than the defect. Where they split like nuclei by more than that, the group found is too low. A shell is the nuclei of one element that lie about as far from the defect's middle and whose principal values match within about 5% of the largest, by symmetry or by chance. Its values are their mean, and its place, neighbours and axis are those of one of them. Only the defect's own atoms, those with the most spin and the most strongly coupled are given, and none that lies nearly as close to the defect's image in the next cell. The values are for one frozen structure, whose spin can be gathered on fewer atoms than ESR finds. A real centre that hops or tunnels between like distortions shows their average, and one on another of the host's sites may differ.", "approximate_point_group": "C3v", "shells": [{"nucleus": "¹H", "count": 1, "role": "the defect's own and the one with the most spin in HSE06", "place_Å": "-0.47 -0.47 -0.47", "neighbours": "3 B at 1.60 Å, 1 Si at 1.63 Å and 3 N at 1.79 Å", "spin_on_each_atom": {"HSE06": 0.474, "DD-PBE0": 0.471, "r²SCAN": 0.465, "PBEsol": 0.427}, "spin_in_its_sphere_in_HSE06": {"s": 0.306, "p": 0.007}, "isotropic_a_MHz": {"HSE06": 1231, "DD-PBE0": 1223, "r²SCAN": 1227, "PBEsol": 1076}, "axial_b_MHz": {"HSE06": 11.3, "DD-PBE0": 11.2, "r²SCAN": 11.6, "PBEsol": 10.2}, "principal_values_in_HSE06_MHz": [1254, 1220, 1220], "axis_of_b_in_HSE06": "0.58 0.58 0.58"}, {"nucleus": "²⁹Si", "count": 1, "role": "the defect's own", "place_Å": "0.47 0.47 0.47", "from_the_nearest_atom_with_the_most_spin_Å": 1.63, "neighbours": "1 H at 1.63 Å and 4 N at 1.70 Å", "spin_on_each_atom": {"HSE06": 0.032, "DD-PBE0": 0.033, "r²SCAN": 0.031, "PBEsol": 0.037}, "spin_in_its_sphere_in_HSE06": {"s": -0.001, "p": 0.014, "d": 0.039}, "isotropic_a_MHz": {"HSE06": 19.7, "DD-PBE0": 18.5, "r²SCAN": 14.5, "PBEsol": 4.42}, "axial_b_MHz": {"HSE06": -8.22, "DD-PBE0": -8.24, "r²SCAN": -8.2, "PBEsol": -8.35}, "principal_values_in_HSE06_MHz": [28.0, 28.0, 3.3], "axis_of_b_in_HSE06": "0.58 0.58 0.58"}, {"nucleus": "¹⁴N", "count": 3, "place_Å": "-0.42 -0.42 -2.25", "from_the_nearest_atom_with_the_most_spin_Å": 1.79, "neighbours": "4 B at 1.56 to 1.60 Å and 1 H at 1.79 Å", "spin_on_each_atom": {"HSE06": 0.054, "DD-PBE0": 0.054, "r²SCAN": 0.056, "PBEsol": 0.053}, "spin_in_its_sphere_in_HSE06": {"s": 0.007, "p": 0.037}, "isotropic_a_MHz": {"HSE06": 18.3, "DD-PBE0": 18.2, "r²SCAN": 19.3, "PBEsol": 16.4}, "core's_part_of_a_in_HSE06_MHz": -2.7, "axial_b_MHz": {"HSE06": 3.33, "DD-PBE0": 3.33, "r²SCAN": 3.48, "PBEsol": 3.15}, "principal_values_in_HSE06_MHz": [25.0, 15.1, 14.9], "axis_of_b_in_HSE06": "0.02 0.02 1.00", "quadrupole_coupling_eQVzz/h_MHz": {"HSE06": -0.41, "DD-PBE0": -0.41, "r²SCAN": -0.41, "PBEsol": -0.4}, "η_in_HSE06": 0.74}, {"nucleus": "¹⁴N", "count": 3, "place_Å": "-0.49 -0.49 1.50", "from_the_nearest_atom_with_the_most_spin_Å": 1.97, "neighbours": "3 B at 1.56 to 1.59 Å and 1 Si at 1.70 Å", "spin_on_each_atom": {"HSE06": 0.054, "DD-PBE0": 0.054, "r²SCAN": 0.054, "PBEsol": 0.053}, "spin_in_its_sphere_in_HSE06": {"s": 0.005, "p": 0.037}, "isotropic_a_MHz": {"HSE06": 14.8, "DD-PBE0": 14.6, "r²SCAN": 16.0, "PBEsol": 12.9}, "core's_part_of_a_in_HSE06_MHz": -2.83, "axial_b_MHz": {"HSE06": 3.44, "DD-PBE0": 3.43, "r²SCAN": 3.53, "PBEsol": 3.24}, "principal_values_in_HSE06_MHz": [21.6, 11.4, 11.2], "axis_of_b_in_HSE06": "-0.04 -0.04 1.00", "quadrupole_coupling_eQVzz/h_MHz": {"HSE06": -0.59, "DD-PBE0": -0.59, "r²SCAN": -0.62, "PBEsol": -0.59}, "η_in_HSE06": 0.12}, {"nucleus": "¹¹B", "count": 3, "place_Å": "0.51 -1.37 -1.37", "from_the_nearest_atom_with_the_most_spin_Å": 1.6, "neighbours": "4 N at 1.53 to 1.60 Å and 1 H at 1.60 Å", "spin_on_each_atom": {"HSE06": 0.002, "DD-PBE0": 0.002, "r²SCAN": 0.001, "PBEsol": 0.007}, "spin_in_its_sphere_in_HSE06": {"s": 0.002, "p": -0.008}, "isotropic_a_MHz": {"HSE06": 12.6, "DD-PBE0": 13.0, "r²SCAN": 10.2, "PBEsol": 16.8}, "core's_part_of_a_in_HSE06_MHz": 2.28, "axial_b_MHz": {"HSE06": 1.71, "DD-PBE0": 1.7, "r²SCAN": 1.38, "PBEsol": 1.74}, "principal_values_in_HSE06_MHz": [16.0, 11.0, 10.8], "axis_of_b_in_HSE06": "-0.55 0.59 0.59", "quadrupole_coupling_eQVzz/h_MHz": {"HSE06": -0.59, "DD-PBE0": -0.59, "r²SCAN": -0.61, "PBEsol": -0.57}, "η_in_HSE06": 0.44}, {"nucleus": "¹⁴N", "count": 3, "place_Å": "1.40 -2.24 -2.24", "from_the_nearest_atom_with_the_most_spin_Å": 3.13, "neighbours": "4 B at 1.53 to 1.57 Å", "spin_on_each_atom": {"HSE06": 0.01, "DD-PBE0": 0.01, "r²SCAN": 0.01, "PBEsol": 0.009}, "spin_in_its_sphere_in_HSE06": {"s": 0.002, "p": 0.006}, "isotropic_a_MHz": {"HSE06": 5.88, "DD-PBE0": 5.91, "r²SCAN": 6.3, "PBEsol": 6.76}, "core's_part_of_a_in_HSE06_MHz": -0.39, "axial_b_MHz": {"HSE06": 0.61, "DD-PBE0": 0.61, "r²SCAN": 0.63, "PBEsol": 0.57}, "principal_values_in_HSE06_MHz": [7.1, 5.28, 5.27], "axis_of_b_in_HSE06": "-0.57 0.58 0.58", "quadrupole_coupling_eQVzz/h_MHz": {"HSE06": -0.16, "DD-PBE0": -0.16, "r²SCAN": -0.16, "PBEsol": -0.16}, "η_in_HSE06": 0.46}, {"nucleus": "¹⁴N", "count": 1, "place_Å": "1.45 1.45 1.45", "from_the_nearest_atom_with_the_most_spin_Å": 3.32, "neighbours": "3 B at 1.57 Å and 1 Si at 1.70 Å", "spin_on_each_atom": {"HSE06": 0.005, "DD-PBE0": 0.005, "r²SCAN": 0.005, "PBEsol": 0.006}, "spin_in_its_sphere_in_HSE06": {"s": 0.002, "p": 0.003}, "isotropic_a_MHz": {"HSE06": 4.87, "DD-PBE0": 4.93, "r²SCAN": 5.04, "PBEsol": 6.17}, "core's_part_of_a_in_HSE06_MHz": -0.16, "axial_b_MHz": {"HSE06": 0.4, "DD-PBE0": 0.4, "r²SCAN": 0.38, "PBEsol": 0.4}, "principal_values_in_HSE06_MHz": [5.68, 4.47, 4.47], "axis_of_b_in_HSE06": "0.58 0.58 0.58", "quadrupole_coupling_eQVzz/h_MHz": {"HSE06": -0.65, "DD-PBE0": -0.65, "r²SCAN": -0.67, "PBEsol": -0.65}, "η_in_HSE06": 0.0}, {"nucleus": "¹⁴N", "count": 3, "place_Å": "1.39 1.39 -2.23", "from_the_nearest_atom_with_the_most_spin_Å": 3.16, "neighbours": "4 B at 1.57 Å", "spin_on_each_atom": {"HSE06": 0.002, "DD-PBE0": 0.002, "r²SCAN": 0.002, "PBEsol": 0.003}, "spin_in_its_sphere_in_HSE06": {"s": 0.001, "p": 0.001}, "isotropic_a_MHz": {"HSE06": 4.53, "DD-PBE0": 4.59, "r²SCAN": 4.66, "PBEsol": 6.0}, "core's_part_of_a_in_HSE06_MHz": 0.08, "axial_b_MHz": {"HSE06": 0.18, "DD-PBE0": 0.18, "r²SCAN": 0.18, "PBEsol": 0.17}, "principal_values_in_HSE06_MHz": [4.88, 4.35, 4.34], "axis_of_b_in_HSE06": "-0.57 -0.57 0.59", "quadrupole_coupling_eQVzz/h_MHz": {"HSE06": 0.24, "DD-PBE0": 0.24, "r²SCAN": 0.24, "PBEsol": 0.23}, "η_in_HSE06": 0.38}], "agreement_between_methods": {"about": "Each is against HSE06. The overlap is 1 − Σ|s − s′|/Σ(|s| + |s′|) over all atoms, and is 1 where their spins are the same. The counts and the mean are over the shells above that have a principal value of 5 MHz or more in HSE06, and the mean is of the changes' sizes, in the principal value whose axis lies nearest to that of HSE06's largest. DD-PBE0 has nearly HSE06's share of exact exchange in this host, so their agreement is little test.", "DD-PBE0": {"overlap_of_the_atoms'_spins": 1.0, "shells_with_the_same_sign_of_a": "7 of 7", "same_strongest_shell": true, "mean_change_in_the_largest_principal_value_percent": 1}, "r²SCAN": {"overlap_of_the_atoms'_spins": 0.98, "shells_with_the_same_sign_of_a": "7 of 7", "same_strongest_shell": true, "mean_change_in_the_largest_principal_value_percent": 8}, "PBEsol": {"overlap_of_the_atoms'_spins": 0.95, "shells_with_the_same_sign_of_a": "7 of 7", "same_strongest_shell": true, "mean_change_in_the_largest_principal_value_percent": 21}}, "host_crystal": {"space_group": "F-43m", "primitive_cell_Å": ["1.8049 -1.8049 0.0000", "-1.8049 0.0000 -1.8049", "1.8049 1.8049 0.0000"], "supercell_matrix": [[-3, 0, 3], [-3, 0, -3], [-3, -6, -3]], "nearest_image_Å": 10.8}, "run_times": ["a rough start in PBEsol or PBEsol+U, an HSE06 relaxation, and the couplings in HSE06 and then in the three other methods, in VASP (217 atoms): 1,605 s on 16 vCPUs (Intel Xeon)."]}